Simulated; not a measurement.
{"molecule": "MoCl(PMe3)", "what": "The cross section and rate for the ionisation of chloro(trimethylphosphine)molybdenum by electrons, with its polarisability, in the gas", "formula": "C3H9ClMoP", "ligands": {"PMe3": "trimethylphosphine"}, "about": "Each species is calculated as one molecule in vacuum, in its lowest form found. Molecules are chosen to fill series, and some have never been made.", "series": ["The ions of MCl(PMe3), in the gas", "The ions of MoClL (L neutral), in the gas", "The ions of MoClₙ(PMe3), in the gas", "The ions of MoCl(PMe3)ₙ, in the gas"], "method": {"structure": "The lowest form found of the neutral, a sextet, from starts that the learned potential OrbMol-v2 proposed. It was relaxed in ωB97X-D3(BJ), in PySCF.", "cross_section": "The binary-encounter-Bethe (BEB) model of Kim and Rudd (Phys. Rev. A 50, 3954), a formula with no fitted constant, on the binding and kinetic energies of Hartree–Fock orbitals from PySCF 2.15.1. Those are in def2-TZVP. The level with the largest share (99%) of the orbital that ωB97X-D3(BJ)'s ion lacks is moved to ωB97M-V's vertical ionisation energy, as is any that lies above that, and the others keep Hartree–Fock's energies, which are often too deep. The rates depend strongly on those levels, so they're rougher than the peak. It's the total over all the ions that a collision gives, but leaves out excitation followed by autoionisation. Orbitals of like energies are listed together. Atoms beyond Ne have that basis uncontracted, and SBKJC core potentials, after Huo and Kim (Chem. Phys. Lett. 319, 576). Ionisation from those cores is left out.", "on_G₀W₀'s_levels": "The same sum, on ωB97X-D3(BJ)'s orbitals in that basis, with their binding energies from PySCF's G₀W₀ (density-fitted, by analytic continuation), and with no level moved. Each estimates a band of the photoelectron spectrum, without spin–orbit coupling, though beyond about 20 eV a real band often breaks up into satellites. Levels that DFT puts deeper than 40 eV only keep DFT's energies, and are marked so. A level's make-up is Löwdin's, in the free atoms' orbitals. Each spin has levels of its own, which only roughly stand for the ion's multiplets.", "dipole_and_polarisability": "ωB97M-V without its VV10 term, in PySCF, with all electrons in x2c-TZVPPall and diffuse functions. The polarisability is the electronic part alone, from the dipole in small static fields."}, "checks_against_measurements": ["On 1 measured peak cross section of a transition metal's compound, BEB on Hartree–Fock's levels is off by 0.30 Å² (2.0%), but that is too few to judge. BEB on G₀W₀'s levels is off by 9.7%.", "The rates, and the cross sections away from the peak, aren't checked.", "On 23 measured first photoelectron bands of transition metals' compounds (mostly closed shells), G₀W₀ is off by a mean of 0.25 eV (2.6%) and at most 0.7 eV, which passes the limit of 5% that was set beforehand. Their deeper levels aren't checked.", "On 16 measured polarisabilities (of hydrides, halides, three metallocenes and OsO4), ωB97M-V is off by a mean of 0.31 Å³ (3.6%), which passes the limit of 6% that was set beforehand, as do its trends. It had no case like this one, so this counts as unchecked."], "vertical_ionisation_energy_eV": {"ωB97M-V": 7.09, "PBE0-D3(BJ)": 7.21, "r²SCAN-D4": 7.38, "B2GP-PLYP-D3(BJ)": 7.18, "CCSD(T)": 7.31}, "Hartree–Fock_orbitals_[binding_eV,kinetic_eV,electrons]": [[7.8, 29.0, 1, "moved to the ionisation energy"], [8.7, 41.9, 2], [9.8, 51.4, 2], [10.5, 21.9, 2], [10.6, 24.7, 2], [11.3, 29.8, 2], [11.9, 23.6, 1], [12.7, 26.7, 1], [13.6, 29.0, 4], [15.5, 27.6, 2], [16.0, 26.4, 4], [16.8, 24.1, 4], [17.3, 22.5, 2], [20.6, 22.1, 2], [26.4, 33.6, 4], [26.6, 15.2, 2], [29.0, 24.7, 2], [44.5, 50.7, 3], [52.1, 49.1, 3], [76.7, 33.1, 1], [82.4, 32.2, 1], [306.3, 435.9, 6]], "BEB_cross_section_Å²": {"8 eV": 0.146, "10 eV": 0.688, "12 eV": 1.97, "15 eV": 4.53, "20 eV": 9.1, "30 eV": 15.4, "50 eV": 20.2, "70 eV": 21.0, "100 eV": 20.1, "200 eV": 15.6, "500 eV": 9.02, "1000 eV": 5.43}, "its_peak": {"eV": 68, "Å²": 21.0}, "BEB_rate_coefficient_for_Maxwellian_electrons_m³_per_s": {"kT = 2 eV": {"value": 1.1e-15, "with_the_methods'_highest_and_lowest_ionisation_energies": [1e-15, 1.1e-15]}, "kT = 3 eV": {"value": 6.7e-15, "with_the_methods'_highest_and_lowest_ionisation_energies": [6.4e-15, 6.7e-15]}, "kT = 5 eV": {"value": 3.6e-14, "with_the_methods'_highest_and_lowest_ionisation_energies": [3.5e-14, 3.6e-14]}, "kT = 10 eV": {"value": 1.6e-13, "with_the_methods'_highest_and_lowest_ionisation_energies": [1.6e-13, 1.6e-13]}}, "on_G₀W₀'s_levels": {"G₀W₀_levels_[binding_eV,kinetic_eV,electrons,make-up]": [[7.4, 30.3, 1, "50% Mo 4d, 41% Mo 5s"], [7.4, 44.7, 2, "68% Mo 4d, 23% Cl 3p"], [8.0, 51.0, 2, "99% Mo 4d"], [9.8, 25.1, 1, "43% Cl 3p, 35% P 3p"], [9.9, 22.2, 2, "94% Cl 3p"], [10.1, 25.1, 1, "48% Cl 3p, 32% P 3p"], [10.4, 25.9, 2, "75% Cl 3p, 24% Mo 4d"], [11.2, 24.4, 1, "47% Cl 3p"], [11.8, 27.1, 1, "36% Cl 3p, 22% Mo 4d"], [12.7, 29.6, 4, "60% C 2p"], [14.5, 28.2, 2, "59% C 2p, 39% H 1s"], [14.9, 26.8, 4, "59% C 2p, 36% H 1s"], [15.7, 24.3, 4, "58% C 2p, 30% H 1s"], [16.1, 22.6, 2, "56% C 2p, 30% H 1s"], [18.6, 23.0, 2, "38% C 2p, 28% P 3s"], [22.4, 15.3, 2, "92% Cl 3s"], [23.2, 34.4, 4, "52% C 2s, 36% H 1s"], [25.1, 24.4, 2, "41% C 2s, 24% P 3s"], [41.8, 50.4, 3, "99% Mo 4p", "DFT's"], [45.2, 49.8, 3, "99% Mo 4p", "DFT's"], [69.2, 33.2, 1, "99% Mo 4s", "DFT's"], [72.0, 32.9, 1, "99% Mo 4s", "DFT's"], [280.2, 435.5, 6, "99% C 1s", "DFT's"]], "BEB_cross_section_Å²": {"8 eV": 0.218, "10 eV": 1.3, "12 eV": 3.19, "15 eV": 6.33, "20 eV": 11.8, "30 eV": 18.8, "50 eV": 23.8, "70 eV": 24.3, "100 eV": 23.1, "200 eV": 17.7, "500 eV": 10.1, "1000 eV": 6.06}, "its_peak": {"eV": 65, "Å²": 24.4}, "BEB_rate_coefficient_for_Maxwellian_electrons_m³_per_s": {"kT = 2 eV": 1.7e-15, "kT = 3 eV": 9.8e-15, "kT = 5 eV": 4.8e-14, "kT = 10 eV": 2e-13}, "agreement": "Its first level, at 7.36 eV, is 3% above ωB97M-V's vertical ionisation energy without its spin–orbit shift. Its peak is 16% above that on Hartree–Fock's levels, and its rate at kT = 3 eV is 46% above theirs."}, "in_ωB97M-V": {"dipole_moment_D": 8.34, "mean_polarisability_Å³": 19.4}, "atoms_in_ωB97X-D3(BJ)_Å": "Mo 0.000 0.000 0.000; Cl 1.327 0.438 1.891; C -1.525 0.850 -3.249; P -1.405 -0.482 -2.008; C -0.880 -1.907 -3.019; C -3.158 -0.864 -1.680; H -1.947 1.750 -2.779; H -0.519 1.097 -3.618; H -2.160 0.551 -4.097; H 0.144 -1.740 -3.382; H -0.879 -2.815 -2.398; H -1.550 -2.057 -3.880; H -3.705 -1.070 -2.613; H -3.628 -0.013 -1.165; H -3.224 -1.741 -1.020", "run_times": ["ωB97X-D3(BJ) relaxations of a neutral species, with its vibrations, and its single points in four functionals and with spin–orbit coupling, and its ions at that structure, its Hartree–Fock orbitals and its dipole in small fields, in PySCF (15 atoms): 1,452 s on 8 vCPUs (AMD EPYC).", "ωB97X-D3(BJ) single points of a neutral and its cation, with the neutral's Hartree–Fock orbitals and G0W0 levels, in PySCF (15 atoms): 194 s on 8 vCPUs (Intel Xeon)."]}